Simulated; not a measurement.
{"formula": "RbCuAlF6", "space_group": "Pnma", "property": "relaxed structure and formation energy", "method": {"name": "r²SCAN+U (U = 3 eV on Cu)", "program": "dft", "known_error": "On oxides, oxysalts and halides of mono- and divalent Cu in our tests, each left out of the fit of its elements' energies, it missed measured formation enthalpies by 0.02 eV per atom on average. Its competing phases and elements may have used any of our builds. Put on one zero, their energies agreed within 0.13 meV per atom in nine of ten, but about one magnetic run in fifty ended in another state."}, "notes": ["A learned potential took the relaxation's first steps, and DFT finished it. No distortion of lower symmetry was looked for, except any that an order of spins or orbitals brings, so the crystal may be unstable against one.", "The hull is built from a list of measured and predicted phases of these elements, in the same method. Most of those were relaxed by a learned potential and then loosely by DFT, which in a few left the potential's cell as it was.", "The energies of the metals with a U, and of O₂, F₂ and Cl₂, each have a shift that is fitted to measured formation enthalpies.", "A label such as F1 counts that element's sites, in the structure's order.", "The formation energy is relative to bcc Rb, Cu's fitted energy, fcc Al and F₂'s fitted energy.", "Our list of phases has no other structure of this formula, so none was compared.", "The relaxed crystal is itself among the listed phases, one from the Materials Project.", "In our tests on five chlorides and bromides, the gap in r²SCAN with a U was up to 1.5 eV too narrow. We have tested no fluoride, whose gap may be several eV too narrow.", "r²SCAN+U can choose the wrong magnetic order, or give one to a crystal that really has none."], "caution": "Some of these results are doubtful; see the notes after them.", "values": {"formation_energy_eV_per_atom": -3.094, "energy_above_hull_meV_per_atom": 0, "band_gap_eV": 3.06, "gap_is_direct": true, "least_direct_gap_eV": 3.06, "density_g_per_cm3": 4.04, "volume_Å3_per_atom": 13.24, "magnetic_order": "antiferromagnetic", "kind_of_order_is_decided_in_this_method": true, "net_moment_μB_per_formula_unit": 0.0, "dimensions_of_bonding": 3, "is_polar": false, "nearest_neighbours_Å": {"Al–F": 1.79, "Cu–F": 1.89, "Rb–F": 2.94}, "neighbours": {"Rb": "13 F at 2.94 to 3.58 Å [3 more F at 3.81 to 3.89 Å]", "Cu": "6 F (2 at 1.89, 2 at 2.08 and 2 at 2.13 Å) [CuF₆ octahedron, uneven bonds, angles 80 to 115°]", "Al": "6 F (2 at 1.79, 2 at 1.80 and 2 at 1.83 Å) [AlF₆ octahedron]", "F1": "2 Al at 1.83 Å (151° apart) and 2 Rb at 3.27 and 3.51 Å", "F2": "2 Cu at 1.89 Å (129° apart) and 1 Rb at 2.94 Å", "F3 and F4": "1 Al at 1.79 to 1.80 Å, 1 Cu at 2.08 to 2.13 Å (Al–F–Cu 123 to 134°) and 2 Rb at 2.96 to 3.03 Å"}, "shortest_distances_of_other_pairs_Å": {"Cu–Cu": 3.4, "Cu–Al": 3.41, "Al–Al": 3.54, "Rb–Cu": 3.81, "Rb–Al": 3.92}, "lowest_mixture_of_other_formulas": [{"formula": "RbAlF4", "space_group": "Pmmn", "share_of_atoms": 0.667, "formation_energy_eV_per_atom": -3.668, "structure_is_from": "the Materials Project"}, {"formula": "CuF2", "space_group": "P2_1/c", "share_of_atoms": 0.333, "formation_energy_eV_per_atom": -1.878, "structure_is_from": "the Materials Project"}], "energy_above_that_mixture_meV_per_atom": -23}, "structure": {"cell": {"a": 6.788, "b": 7.08, "c": 9.916}, "sites": [["Rb", "4c", 0.017, 0.25, 0.3759], ["Cu", "4c", 0.1983, 0.25, 0.7398], ["Al", "4a", 0, 0, 0], ["F", "4c", 0.0587, 0.25, 0.0235], ["F", "4c", 0.4409, 0.25, 0.8323], ["F", "8d", 0.1282, 0.0013, 0.8413], ["F", "8d", 0.2259, 0.5568, 0.0839]], "relaxed_in": "r²SCAN+U (U = 3 eV on Cu)", "before_relaxation": {"source": "a calculated one from the Materials Project", "space_group": "Pnma", "cell": {"a": 6.862, "b": 7.194, "c": 10.219}, "sites": [["Rb", "4c", 0.0131, 0.25, 0.3711], ["Cu", "4c", 0.2105, 0.25, 0.7443], ["Al", "4a", 0, 0, 0], ["F", "4c", 0.048, 0.25, 0.0254], ["F", "4c", 0.4558, 0.25, 0.8306], ["F", "8d", 0.145, 0.0036, 0.8507], ["F", "8d", 0.2183, 0.5499, 0.0929]]}}, "notes_on_the_results": {"notes": ["Through its 6 F, Cu shares corners with 2 Cu (Cu–F–Cu 129°) and 4 Al. Through its 6 F, Al shares corners with 4 Cu and 2 Al (Al–F–Al 151°). That count leaves out Rb.", "Occupations of the d shells' natural orbitals, out of 1 for each spin, with U = 3 eV on Cu: Cu, majority 1.00 × 3, 0.99 × 2 and minority 1.00 × 4, 0.18.", "The electrons with a U may settle in several states, and this is the lowest that a search found in this cell.", "The band gap is direct, at the zone-boundary point k = (0.5, 0, 0). Here k is in the reciprocal axes of the conventional cell."]}, "run_times": {"relaxation_and_ground_state": ["The learned potential PET-MAD, first guess at the structure, which DFT may not use (36 atoms): 23 s on 4 vCPUs (AMD EPYC).", "r²SCAN+U single point, 14 runs (spin-polarised): from 14 s (36 atoms, 18 k-points, light settings) to 67 s (36 atoms, 90 k-points) on 16 vCPUs, summing to 7.2 min.", "r²SCAN+U single point, 9 runs (36 atoms, light settings): from 21 s (18 k-points) to 99 s (18 k-points, spin-polarised) on 4 vCPUs (Intel Xeon), summing to 9.4 min.", "r²SCAN+U search for the lowest filling of the orbitals, 2 runs (36 atoms, 8 k-points, spin-polarised, light settings): 61 s to 11 min each on 4 vCPUs (Intel Xeon).", "r²SCAN+U relaxation (36 atoms, 24 k-points, spin-polarised, 7 steps): 91 s on 16 vCPUs (Intel Xeon).", "r²SCAN+U single point with band energies, 3 runs (36 atoms, 90 k-points, spin-polarised): from 70 s (bands at 13 k-points) to 99 s (bands at 57 k-points) on 16 vCPUs (Intel Xeon), summing to 4.0 min.", "Together these used 4.9 vCPU-hours."]}}